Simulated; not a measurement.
{"material": "amorphous Zn₇₃Ga₁₄In₇Sn₆ oxide", "family": "amorphous oxide semiconductors", "design": {"base": "Zn", "second": "Sn", "second_percent": 6, "third": "Ga", "third_percent": 14, "fourth": "In", "fourth_percent": 7}, "nominal_atomic_percent": {"Ga": 6.47, "In": 3.23, "O": 53.81, "Sn": 2.77, "Zn": 33.72}, "method": "One cell of this glass, which learned potentials quenched from the melt and DFT then relaxed. One cell's values scatter about the glass's. Springs kept the hot anions from pairing. So fast a quench leaves more disorder than a real glass has, and the composition may really crystallise or unmix. VASP then calculated the cells in r²SCAN+rVV10 at one k-point, without spin. A cell counts as relaxed if no force is over 0.15 eV/Å. A learned potential proposes how the ions follow a strain or a field, and directions in which it slides are pinned. That can leave one cell's modulus a fifth too high. The moduli are Voigt's averages, an upper bound. Neighbours are counted within 1.32 times the cation's usual distance to its three nearest anions, and their means are over the cations. The mean bond length averages each kind of bond's median. The formation energy is from the elements' crystals and molecules, whose runs had their own cutoff and k-meshes, with no correction. The electrons' responses are plain r²SCAN's. ε∞ is from our DFT code, by perturbation theory on a 3×3×3 mesh, with the cells as VASP had relaxed them. The ions' part of κ is VASP's, with Born charges from a finite field at one k-point. The spectrum is VASP's, of independent electrons on a 3×3×3 mesh, with the empty bands raised by HSE06's shift. Tauc's line is fitted where α is 30,000 to 200,000 per cm, and no gap is given where it ends well below the cells' lowest transitions. The index is at 633 nm, from our DFT code's ε∞, with that spectrum's dispersion.", "check_against_measurements": {"summary": "Against measurements on dense films and bulk glasses of oxides and oxynitrides, this method's mean error, and its root-mean-square error in a change, were: density 1% low and 5% (45 cases); Young's modulus 18% low and 21% (29 cases); index 1% high and 3% (34 cases); dielectric constant κ 3% low and 37% (76 cases); Tauc gap 13% low and 23% (31 cases, and 1 with no value). Over amorphous materials of all sorts, they were 1% high and 2% for 50 bond lengths, and 1% high and 13% for 53 coordination numbers. No formation energy or thermal conductivity was compared. Those cases had ε∞ from VASP's finite field at one k-point, so the index and κ with our DFT code's ε∞ haven't been compared with measurements.", "properties": {"density": {"bar": "met", "least_change_taken_as_resolved": "12%"}, "Young's modulus": {"bar": "missed, with an error in a change of 21% (23% among films), against a bar of 11% and 64% for predicting no change", "least_change_taken_as_resolved": "26%"}, "refractive index": {"bar": "missed, with an error in a change of 4.1% among films, against a bar of 3.5% and 19% for predicting no change", "least_change_taken_as_resolved": "7%"}, "dielectric constant κ": {"bar": "missed, with an error in a change of 37% (45% among films), against a bar of 15% and 90% for predicting no change", "least_change_taken_as_resolved": "57%"}, "mean bond length": {"bar": "missed, with an error in a change of 2.7% among films, against a bar of 2% and 22% for predicting no change", "least_change_taken_as_resolved": "4%"}, "mean coordination number": {"bar": "missed, with an error in a change of 13% (15% among films), against a bar of 10% and 69% for predicting no change", "least_change_taken_as_resolved": "17%"}}}, "atoms_in_the_cell": {"Ga": 7, "In": 3, "O": 55, "Sn": 3, "Zn": 34}, "density_g_per_cm3": 5.918, "youngs_modulus_gpa": 113.594, "mean_coordination": 4.553, "mean_bond_length_angstrom": 2.003, "formation_energy_ev_per_atom": -1.677, "static_dielectric_constant": 13.582, "refractive_index": 2.123, "bulk_modulus_gpa": 109.687, "shear_modulus_gpa": 42.788, "electronic_dielectric_constant": 4.264, "hse06_gap_between_levels_at_gamma_ev": 2.534, "failures": [], "structure_from_the_learned_potential": {"cubic_cell_side_angstrom": 10.674, "positions_angstrom": {"Ga": [[6.775, 7.265, 2.804], [9.502, 7.144, 4.258], [9.932, 0.909, 0.769], [6.134, 6.475, 5.813], [7.213, 2.344, 9.013], [7.323, 3.918, 0.749], [10.252, 4.007, 1.438]], "In": [[0.558, 5.748, 9.094], [1.887, 9.768, 2.575], [9.114, 7.974, 7.566]], "O": [[6.98, 4.249, 9.553], [10.009, 7.536, 2.491], [2.493, 1.198, 8.575], [0.101, 10.513, 3.677], [7.689, 0.406, 9.088], [0.046, 9.21, 8.404], [5.984, 0.94, 2.128], [2.466, 5.429, 9.864], [3.637, 1.773, 6.065], [4.067, 4.166, 7.815], [2.845, 8.841, 9.247], [1.0, 4.913, 2.195], [10.608, 2.229, 1.833], [4.476, 7.129, 6.321], [3.236, 0.427, 1.057], [3.37, 10.537, 3.824], [5.436, 1.557, 10.125], [1.301, 2.813, 4.677], [5.791, 9.39, 0.198], [6.048, 10.658, 4.854], [0.291, 7.1, 0.025], [4.9, 10.054, 7.515], [2.171, 9.588, 6.168], [6.41, 4.93, 6.851], [0.66, 10.212, 0.891], [8.424, 10.406, 6.578], [3.572, 5.473, 2.513], [0.975, 3.755, 7.777], [3.849, 4.513, 5.093], [0.094, 0.982, 6.744], [2.855, 2.936, 0.108], [6.217, 3.213, 4.51], [5.268, 8.245, 3.052], [10.166, 4.325, 10.301], [3.582, 2.822, 2.85], [8.328, 7.886, 9.496], [1.528, 6.303, 6.825], [8.536, 4.365, 2.069], [9.62, 5.882, 7.743], [5.023, 6.948, 9.341], [8.601, 10.422, 1.307], [2.784, 8.125, 1.213], [8.71, 2.234, 4.395], [10.572, 1.248, 9.75], [5.652, 3.775, 1.439], [7.288, 6.776, 1.14], [6.007, 2.02, 7.536], [1.9, 7.829, 3.672], [7.309, 7.739, 6.45], [9.508, 5.388, 4.808], [8.037, 8.335, 3.757], [10.228, 8.165, 5.641], [7.975, 2.196, 0.203], [6.549, 5.88, 4.055], [8.64, 2.851, 7.812]], "Sn": [[4.437, 2.128, 1.194], [6.924, 0.334, 0.35], [5.077, 3.279, 6.198]], "Zn": [[5.43, 5.177, 8.761], [8.986, 1.689, 6.218], [1.852, 10.08, 7.984], [2.647, 4.654, 1.022], [1.091, 6.893, 1.97], [3.647, 7.315, 2.93], [3.257, 7.107, 10.245], [4.399, 1.082, 8.452], [5.084, 4.429, 3.288], [2.914, 1.7, 4.203], [7.342, 9.304, 5.285], [8.071, 4.214, 4.05], [1.848, 1.152, 10.472], [0.104, 5.093, 6.252], [6.907, 1.492, 3.944], [9.599, 0.141, 8.361], [1.67, 7.798, 5.603], [0.814, 8.872, 10.173], [5.156, 10.12, 3.126], [1.645, 2.181, 6.652], [3.988, 10.395, 5.763], [2.645, 3.545, 8.941], [3.267, 5.609, 6.579], [4.422, 8.237, 7.916], [10.533, 1.862, 3.755], [0.243, 10.083, 5.594], [6.575, 7.739, 10.202], [9.437, 9.421, 2.725], [8.086, 4.777, 7.853], [2.316, 4.273, 3.694], [10.259, 2.948, 8.931], [3.889, 9.548, 0.139], [9.088, 7.185, 0.528], [6.691, 0.004, 7.377]]}}, "structure_relaxed_by_dft": {"cubic_cell_side_angstrom": 10.639, "positions_angstrom": {"Ga": [[6.762, 7.218, 2.773], [9.494, 7.106, 4.23], [9.848, 0.947, 0.753], [6.096, 6.462, 5.791], [7.183, 2.34, 8.979], [7.317, 3.94, 0.747], [10.232, 4.012, 1.438]], "In": [[0.574, 5.743, 9.033], [1.872, 9.726, 2.565], [9.078, 7.961, 7.531]], "O": [[6.96, 4.241, 9.514], [9.983, 7.498, 2.447], [2.481, 1.225, 8.575], [0.109, 10.482, 3.659], [7.665, 0.399, 9.053], [0.041, 9.191, 8.365], [5.973, 0.939, 2.124], [2.475, 5.391, 9.819], [3.611, 1.766, 6.046], [4.046, 4.129, 7.798], [2.824, 8.82, 9.217], [1.019, 4.905, 2.202], [10.61, 2.23, 1.816], [4.427, 7.13, 6.271], [3.241, 0.413, 1.071], [3.348, 10.491, 3.806], [5.422, 1.553, 10.095], [1.282, 2.834, 4.67], [5.779, 9.337, 0.216], [6.004, 10.625, 4.853], [0.319, 7.074, 0.001], [4.885, 10.019, 7.511], [2.177, 9.568, 6.157], [6.368, 4.915, 6.832], [0.649, 10.201, 0.888], [8.404, 10.354, 6.542], [3.591, 5.472, 2.477], [0.964, 3.751, 7.729], [3.828, 4.522, 5.082], [0.097, 0.988, 6.71], [2.832, 2.911, 0.135], [6.196, 3.197, 4.502], [5.268, 8.212, 3.069], [10.124, 4.34, 10.261], [3.589, 2.81, 2.867], [8.319, 7.887, 9.471], [1.511, 6.296, 6.868], [8.52, 4.349, 2.089], [9.577, 5.874, 7.706], [4.992, 6.928, 9.305], [8.562, 10.37, 1.3], [2.785, 8.103, 1.224], [8.674, 2.205, 4.363], [10.534, 1.259, 9.706], [5.633, 3.766, 1.42], [7.26, 6.68, 1.11], [5.984, 1.999, 7.5], [1.882, 7.798, 3.679], [7.269, 7.722, 6.442], [9.497, 5.347, 4.787], [8.02, 8.295, 3.731], [10.202, 8.136, 5.621], [7.976, 2.184, 0.221], [6.535, 5.846, 4.042], [8.604, 2.846, 7.764]], "Sn": [[4.422, 2.12, 1.201], [6.898, 0.323, 0.344], [5.049, 3.265, 6.177]], "Zn": [[5.395, 5.153, 8.746], [8.949, 1.681, 6.187], [1.834, 10.076, 7.96], [2.653, 4.643, 1.01], [1.118, 6.869, 1.944], [3.637, 7.297, 2.958], [3.237, 7.077, 10.225], [4.382, 1.076, 8.432], [5.077, 4.417, 3.27], [2.875, 1.68, 4.191], [7.304, 9.267, 5.244], [8.033, 4.188, 4.058], [1.812, 1.139, 10.486], [0.113, 5.035, 6.234], [6.876, 1.481, 3.913], [9.57, 0.158, 8.325], [1.677, 7.771, 5.614], [0.792, 8.861, 10.138], [5.13, 10.085, 3.102], [1.649, 2.177, 6.624], [3.995, 10.353, 5.74], [2.631, 3.479, 8.917], [3.244, 5.588, 6.599], [4.367, 8.211, 7.883], [10.505, 1.865, 3.736], [0.243, 10.048, 5.571], [6.559, 7.693, 10.152], [9.412, 9.388, 2.71], [8.053, 4.774, 7.812], [2.321, 4.275, 3.687], [10.211, 2.955, 8.893], [3.885, 9.513, 0.127], [9.075, 7.147, 0.521], [6.672, 10.628, 7.343]]}}, "run_times": ["r²SCAN response to a field in our DFT code, 4 runs (99 to 102 atoms): 26 to 36 s each on one H100."]}